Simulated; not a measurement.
{"material": "amorphous Si₈Te₅₂S₄₀", "nominal_atomic_percent": {"S": 40.0, "Si": 8.0, "Te": 52.0}, "how_its_cells_were_made": "A learned potential (a NEP) cooled 6 melts of about 100 atoms (starting temperature 1200 K) at 0.7 K/ps, under 0.3 GPa, and another, PET-MAD, annealed them. VASP, in r²SCAN+rVV10 without spin, then relaxed each glass's atoms and volume at 0 K. The melts were cooled under a load, which was chosen to bring six trial glasses near their measured densities. So fast a quench leaves more disorder than a real glass has, and the composition may really crystallise or unmix.", "cell": "Number 1 of 6. One cell's values scatter about the glass's.", "atoms_in_the_cell": {"S": 40, "Si": 8, "Te": 52}, "structure": {"method": "A learned potential's quench, last relaxed in r²SCAN+rVV10 by our DFT code.", "cubic_cell_side_angstrom": 14.616, "positions_angstrom": {"S": [[12.51, 8.0, 12.43], [9.08, 4.05, 10.18], [2.51, 0.57, 7.51], [4.43, 8.13, 14.14], [7.71, 9.79, 9.62], [4.3, 5.87, 7.02], [4.2, 10.8, 9.57], [1.93, 11.72, 6.49], [2.52, 0.54, 13.71], [12.59, 10.9, 14.46], [12.94, 14.47, 3.39], [11.46, 1.1, 6.33], [3.73, 8.52, 2.97], [11.0, 9.24, 9.84], [11.08, 4.04, 0.59], [9.68, 9.79, 1.81], [12.29, 14.12, 1.44], [14.45, 4.29, 11.48], [14.23, 9.32, 8.54], [5.45, 7.79, 10.98], [1.69, 8.32, 11.6], [7.35, 6.19, 0.38], [0.56, 12.11, 1.55], [11.4, 10.92, 7.02], [1.37, 8.81, 0.31], [4.2, 14.06, 11.08], [5.81, 11.08, 12.35], [0.57, 14.49, 10.91], [7.26, 12.83, 8.56], [12.17, 11.44, 3.4], [3.95, 11.28, 1.08], [3.4, 14.39, 2.12], [2.17, 5.57, 13.58], [11.88, 7.71, 6.6], [13.08, 6.68, 13.82], [3.13, 3.4, 11.0], [4.91, 10.13, 6.15], [9.03, 5.11, 3.45], [2.29, 11.81, 12.43], [2.22, 6.76, 10.3]], "Si": [[2.29, 13.91, 12.02], [13.06, 12.1, 1.54], [1.88, 5.0, 11.53], [4.14, 11.93, 11.38], [12.15, 9.22, 8.04], [2.46, 7.69, 13.48], [5.84, 9.84, 10.56], [3.39, 9.27, 0.99]], "Te": [[13.67, 4.76, 4.58], [2.73, 9.4, 6.66], [1.24, 13.19, 8.79], [7.21, 4.29, 1.83], [5.36, 4.67, 5.24], [11.71, 12.63, 13.01], [12.11, 2.86, 2.4], [11.12, 6.95, 10.57], [12.38, 9.04, 2.94], [9.06, 13.83, 7.24], [5.34, 13.91, 7.56], [5.7, 1.77, 8.67], [9.31, 9.28, 14.1], [7.31, 10.17, 2.76], [8.43, 11.86, 5.04], [7.96, 7.58, 11.15], [11.22, 1.06, 10.45], [0.89, 1.39, 5.93], [6.18, 0.69, 14.45], [8.73, 13.71, 3.03], [8.89, 0.27, 11.62], [2.4, 4.5, 7.78], [0.11, 6.24, 2.48], [13.39, 14.51, 7.33], [9.68, 6.67, 7.4], [10.49, 2.64, 8.14], [4.57, 14.1, 4.17], [0.48, 6.16, 6.65], [8.78, 1.39, 14.19], [11.3, 12.59, 8.78], [9.02, 11.74, 13.0], [7.45, 5.36, 9.06], [9.86, 3.03, 4.24], [0.39, 3.17, 0.7], [14.46, 2.96, 9.44], [5.51, 4.14, 11.91], [0.32, 9.03, 4.25], [7.01, 7.74, 4.06], [2.4, 2.78, 2.63], [14.41, 11.63, 5.23], [2.8, 5.58, 2.89], [12.85, 4.51, 7.85], [8.24, 5.13, 12.95], [13.98, 11.21, 10.06], [7.59, 8.43, 6.67], [0.94, 14.0, 3.21], [7.21, 3.21, 6.88], [11.34, 6.44, 0.95], [6.94, 1.0, 3.92], [4.96, 3.18, 14.42], [0.24, 0.55, 14.58], [4.38, 10.87, 3.63]]}}, "density": {"method": "The volume that VASP's r²SCAN+rVV10 gave after the learned potential's quench.", "known_error": "It was about 4% under the measured density in 32 chalcogenide glasses and films.", "g_per_cm3": 4.33}, "thermal_conductivity": {"method": "Calculated by the harmonic theory of Allen and Feldman, in r²SCAN+rVV10 without spin, by our plane-wave PAW DFT code. That relaxed the cell's atoms again at its volume, to 0.003 eV/Å, and found its force constants by perturbation theory, at 300 eV and Γ. They were interpolated to 4×4×4 wavevectors. The long-ranged forces of the Born charges are left out in this cell, where the filled and empty levels at that k-point, which may be a defect's, lie within 0.5 eV, and the levels there are smeared by 0.05 eV. A mode's diffusivity sums its couplings to the others by the heat flux, and we gave that sum's delta function a Gaussian's standard deviation of 0.41 meV, which is four spacings of the lower half of the modes. The modes have Bose–Einstein statistics, and the structure is frozen at every temperature. Anharmonicity, the long free paths of sound waves, any electrons' heat and a film's interfaces are left out.", "known_error": "It usually reads low, and it failed its check on changes. For about 35 chalcogenide glasses and films at room temperature, it gave a median of about 0.75 of the measured value, and 0.6 to 1.15 for eight in ten. Most bulk selenides read about 0.7, as did Ge₂Sb₂Te₅, the best-measured film, while one laboratory's films and two Te-rich glasses mostly read high. It followed the changes among bulk Ge–Ga–Se glasses, but among like tellurides it did worse than assuming none. Other temperatures are unchecked, and many such glasses soften or crystallise below 600 K.", "at_300_k_w_per_m_k": 0.139, "along_x_y_and_z_at_300_k_w_per_m_k": [0.145, 0.135, 0.137], "by_temperature_w_per_m_k": {"100 K": 0.128, "150 K": 0.134, "200 K": 0.137, "250 K": 0.138, "300 K": 0.139, "400 K": 0.14, "500 K": 0.14, "600 K": 0.14}}, "run_times": ["r²SCAN+rVV10 relaxation, perturbation theory and Allen–Feldman sums in our DFT code (100 atoms): 886 s on 16 vCPUs (AMD EPYC)."]}